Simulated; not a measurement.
{"formula": "HfZr2Ni4Sb4", "space_group": "I-42m", "property": "electric field gradients and quadrupole couplings", "method": {"name": "r²SCAN", "program": "our DFT code", "known_error": "In our tests on 74 crystals, 83 quadrupole couplings of various elements lay typically 10% from the measured ones, and within 25% four times in five, though small ones can be far off."}, "notes": ["The gradients are for atoms at rest. Vzz is the tensor's principal value of largest size. A coupling is the size of eQVzz/h, for the isotope's tabulated quadrupole moment Q (Stone, IAEA, INDC(NDS)-0833, 2021). A site's number counts its element's sites in the structure's order.", "Spin–orbit coupling is left out, which can move the gradients at and beside Hf and Sb. In our tests it moved some heavy elements' by next to nothing, and Bi's in Bi₂Se₃ by over half.", "The gradient at Ni is less sure than the known error says. In our repeats of gradients over 0.3 × 10²¹ V/m² that passed our other checks, our DFT code's and VASP's sizes differed by over a quarter at 17 of 48 sites of Ni and 12 of 44 of Ir, against 4% of all others."], "caution": "The crystal's structure or ground state is in some doubt; see the notes after the results.", "structure": {"cell": {"a": 6.059, "c": 11.991}, "sites": [["Hf", "2a", 0, 0, 0], ["Zr", "4d", 0, 0.5, 0.25], ["Ni", "8i", 0.239, 0.239, 0.1283], ["Sb", "4c", 0, 0.5, 0], ["Sb", "4e", 0, 0, 0.2624]], "relaxed_in": "r²SCAN", "starting_structure": "a calculated one from the Open Quantum Materials Database"}, "values": {"sites": {"Hf": {"Vzz_1e21_V_per_m2": -1.29, "asymmetry": 0.0, "isotope": "177Hf", "quadrupole_coupling_size_MHz": 105, "highest_NQR_line_MHz": 22.5}, "Zr": {"Vzz_1e21_V_per_m2": -1.01, "asymmetry": 0.0, "isotope": "91Zr", "quadrupole_coupling_size_MHz": 4.31, "highest_NQR_line_MHz": 1.29}, "Ni": {"Vzz_1e21_V_per_m2": -2.49, "asymmetry": 0.11, "isotope": "61Ni", "quadrupole_coupling_size_MHz": 9.75, "highest_NQR_line_MHz": 4.88}, "Sb1": {"Vzz_1e21_V_per_m2": 6.48, "asymmetry": 0.77, "Vzz_axis": "at right angles to c", "isotope": "121Sb", "quadrupole_coupling_size_MHz": 85.1, "highest_NQR_line_MHz": 23.4}, "Sb2": {"Vzz_1e21_V_per_m2": -8.99, "asymmetry": 0.55, "Vzz_axis": "at right angles to c", "isotope": "121Sb", "quadrupole_coupling_size_MHz": 118, "highest_NQR_line_MHz": 33.6}}}, "ground_state": {"method": "r²SCAN", "program": "our DFT code", "energy_above_hull_meV_per_atom": 1, "magnetic_order": "none"}, "notes_on_the_results": {"notes": ["By Löwdin's projections, Sb1's p orbital along the axis of Vzz holds 1.26 electrons, and the two across it 1.28 each on average; Sb2's p orbital along the axis of Vzz holds 1.30 electrons, and the two across it 1.23 each on average. These counts move charge from anions to cations, so they compare only between sites with like neighbours, and to about 0.03 electron. In our tests an imbalance of under 0.2 electron followed the gradient poorly.", "The remaining notes are on the crystal's structure and ground state.", "Without spin–orbit coupling, a narrow gap in r²SCAN of a compound of Sb, Te, Hg or Tl can be too wide as well as too narrow."]}, "run_times": {"this_property": ["Our DFT code, r²SCAN single point with electric field gradients (11 atoms, 200 k-points): 24 s on 4 vCPUs (AMD EPYC).", "Our DFT code, r²SCAN single point (11 atoms, 200 k-points): 31 s on 4 vCPUs (AMD EPYC).", "Together these used 3.7 vCPU-minutes."]}}